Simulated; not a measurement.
{"formula": "Y2TiO5", "space_group": "Pnma", "property": "point defect", "of": {"defect": "interstitial Ti"}, "method": {"name": "DD-RSH-CAM supercell at one k-point, with the atoms held where r²SCAN left them after a search in PBEsol, and corrected for its size", "program": "VASP 6.6.1, with our DFT code for the band gap and the permittivities, and pydefect 0.10.1 for the correction", "known_error": "This sort of defect wasn't checked systematically, but donors' levels deeper than 0.1 eV were 0.4 eV from measured ones on average, and anion vacancies' 0.2 eV."}, "notes": ["Charges from +4 to 0 were calculated, in a supercell of 96 atoms whose images lie 10.3 Å apart. There, at one mean-value k-point, away from Γ, VASP relaxed 14 defect structures with PBEsol, and then, with r²SCAN, the best at each charge that the defect held. A relaxation stops, often at its first step in the second functional, once it is predicted to gain under 4 meV more in the first or 8 meV in the second, and that gain is counted. One that runs out of steps may have up to 50 meV left. The size correction (after Kumagai and Oba) uses a static permittivity of 12.9 to 17.0 by axis.", "Each charge's spin was chosen in PBEsol, at a k-point that splits degenerate levels, so a higher one may be the true one. Only its likeliest places were calculated, so a lower one may have been missed. Only the nearest neighbours are listed, so longer bonds may be left out.", "The remaining notes are on the crystal's structure and ground state.", "In a wide-gap oxide of Ti, V, Nb, Ta, Mo or W, the gap in r²SCAN is typically 0 to 15% below the measured edge of absorption, by our tests."], "caution": "Some of these results are doubtful; see the notes after them.", "structure": {"cell": {"a": 10.34, "b": 3.687, "c": 11.242}, "sites": [["Y", "4c", 0.1158, 0.25, 0.2232], ["Y", "4c", 0.1363, 0.25, 0.5563], ["Ti", "4c", 0.1735, 0.25, 0.8809], ["O", "4c", 0.0063, 0.25, 0.846], ["O", "4c", 0.2248, 0.25, 0.0429], ["O", "4c", 0.256, 0.25, 0.7299], ["O", "4c", 0.2653, 0.25, 0.3836], ["O", "4c", 0.4944, 0.25, 0.1052]], "relaxed_in": "r²SCAN", "starting_structure": "a calculated one from the Materials Project"}, "values": {"host_band_gap_eV": 6.91, "stable_charges": [4, 3, 2, 1, 0], "further_charges_may_be_stable": true, "transition_levels": [{"charges": "+4/+3", "above_valence_band_eV": 3.17, "below_conduction_band_eV": 3.74}, {"charges": "+3/+2", "above_valence_band_eV": 4.27, "below_conduction_band_eV": 2.64}, {"charges": "+2/+1", "above_valence_band_eV": 4.83, "below_conduction_band_eV": 2.08}, {"charges": "+1/0", "above_valence_band_eV": 6.71, "below_conduction_band_eV": 0.2}]}, "ground_state": {"method": "r²SCAN", "program": "our DFT code", "energy_above_hull_meV_per_atom": 0, "magnetic_order": "none"}, "notes_on_the_results": {"notes": ["VASP then ran DD-RSH-CAM on five of the defect's structures and on the perfect cell, with the atoms held. Those are the states that were stable in r²SCAN or might become so, and the hybrid hasn't tested any other charge. The valence-band top is the perfect cell's highest level, moved by r²SCAN's step from its k-point to the true top, and the gap of 6.9 eV is DD-RSH-CAM's by our DFT code. DD-RSH-CAM's share of exact exchange falls from 100% at short range to 24% at long range, which is the inverse of the crystal's electronic permittivity, and is half way between at 0.3 Å. Where a band edge is made of d levels whose shell isn't full, DD-RSH-CAM's gap can be far too wide: by 1 to 3 eV in the monoxides from MnO to NiO (Liu et al., 2020, J. Phys.: Condens. Matter 32, 015502). In our tests it is 0.7 eV too wide in TiO₂, whose shell is empty, and in LiCoO₂, whose cobalt has no moment, it is 6.5 eV where HSE06 gives 4.2.", "As the Fermi level rises through the gap, the defect's charge goes from +4 to +3, then +2, then +1, then 0. (+4/+3) lies 3.17 eV above the valence-band top and 3.74 eV below the conduction-band bottom. (+3/+2) lies 4.27 eV above the valence-band top and 2.64 eV below the conduction-band bottom. (+2/+1) lies 4.83 eV above the valence-band top and 2.08 eV below the conduction-band bottom. (+1/0) lies 6.71 eV above the valence-band top and 0.20 eV below the conduction-band bottom. No negative state was found to be stable in the gap.", "Counting from the valence-band top, the study from r²SCAN's energies, in HSE06's gap of 5.2 eV, has (+4/+3) at 2.54 eV; (+3/+2) at 3.22 eV; (+2/+1) at 3.89 eV; (+1/0) at 4.77 eV. That puts (+4/+3) 2.64 eV, (+3/+2) 1.97 eV, (+2/+1) 1.29 eV and (+1/0) 0.41 eV below HSE06's conduction-band bottom.", "At a charge of +4, it has 5 O at 1.81 to 2.09 Å, and one O atom has moved 1.5 Å towards it. At a charge of +3, with one unpaired electron and 85% of the atoms' spin on one Ti, it has 5 O at 1.85 to 2.09 Å, and one O atom has moved 1.4 Å towards it. At a charge of +2, with two unpaired electrons and 76% of the atoms' spin on one Ti, it has 6 O at 2.00 to 2.20 Å. At a charge of +1, with one unpaired electron and 79% of the atoms' spin on two Ti, it has 6 O at 2.02 to 2.23 Å and 2 Ti at 2.46 Å. At a charge of 0, it has 5 O at 1.97 to 2.15 Å.", "At a charge of +1, DD-RSH-CAM leaves a force of 1.4 eV/Å, net of any in the perfect cell, on an atom, so that state might gain up to some tenths of an eV by relaxing.", "Where Ti has a partly filled d or f shell, its levels are less sure, since its structures and spins are r²SCAN's, and a hybrid too can misplace such a shell. No run was made at a negative charge, since the search stops where PBEsol shows no level of the defect's own for more electrons, so such a state isn't ruled out."]}, "run_times": {"this_property": ["Our DFT code, r²SCAN DFPT permittivity and Born charges with their ground state (32 atoms, 24 k-points, further k-points of its own for the field's response): 17 s on 16 vCPUs (AMD EPYC).", "Our DFT code, RPA@r²SCAN dielectric matrix at one q-point with its ground state (32 atoms, 3 k-points, 1,788 empty bands, 150 eV screening cutoff): 65 s on 16 vCPUs (AMD EPYC).", "Our DFT code, DD-RSH-CAM single point (32 atoms, 12 k-points): 1.8 min on 16 vCPUs (AMD EPYC).", "Our DFT code, DD-RSH-CAM's screened stand-in single point with band energies (32 atoms, 12 k-points, bands at 3 k-points): 2.7 min on 16 vCPUs (AMD EPYC).", "Our DFT code, r²SCAN single point (32 atoms, 24 k-points): 18 s on 4 vCPUs (AMD EPYC).", "Our DFT code, HSE06 single point with band energies (32 atoms, 12 k-points, bands at 3 k-points): 1.8 min on 16 vCPUs (AMD EPYC).", "Our DFT code, r²SCAN single point with band energies (32 atoms, 48 k-points, bands at 4 k-points): 40 s on 4 vCPUs (AMD EPYC).", "Our DFT code, r²SCAN DFPT Γ-point phonons, permittivity and Born charges with their ground state (32 atoms, 24 k-points, further k-points of its own for the field's response): 83 s on 16 vCPUs (AMD EPYC).", "pydefect, finite-size charge corrections, 20 runs: 2 to 3 s each on 4 vCPUs, summing to 49 s.", "Its runs, timed or not, include those on the perfect crystal, and the semilocal search for the defect's structures."]}}